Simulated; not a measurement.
{"formula": "C38H30CuN4O4", "space_group": "P-1", "property": "relaxed structure and formation energy", "method": {"name": "r²SCAN+rVV10", "program": "dft", "known_error": "On molecular and organic crystals with hydrogen in our tests, none with a Hubbard U, it put 14 formation energies 0.1 eV per atom below their measured enthalpies, and made volumes 5% too small, on average. Its competing phases and elements may have used any of our builds. Put on one zero, their energies agreed within 0.13 meV per atom in nine of ten, but about one magnetic run in fifty ended in another state."}, "notes": ["The hull is built from a list of measured and predicted phases of these elements, in the same method. Most of those were relaxed by a learned potential and then loosely by DFT, which in a few left the potential's cell as it was.", "In our tests the cohesive energies of 22 transition metals missed by 0.4 eV per atom on average, and a compound carries its elements' errors in proportion.", "The formation energy leaves out zero-point energy, which matters with so much hydrogen.", "The cohesive energy is relative to free atoms, and not to free molecules.", "An organic compound can lie far above the hull and still keep, since its bonds change only over high barriers.", "The groups are judged by their atoms' distances, and leave out bonds to metals.", "A label such as N1 counts that element's sites, in the structure's order.", "The formation energy is relative to N₂ molecules, H₂ molecules, fcc Cu, graphite and O₂ molecules.", "Our list of phases has no other structure of this formula, so none was compared.", "r²SCAN binds monovalent Cu in oxides too weakly against divalent Cu and the metal, by about 0.1 eV for each Cu atom in our test against measurement. So it makes Cu₂O unstable against CuO and Cu, though the real one is stable.", "Without a U, the gap in r²SCAN+rVV10 of a compound with moments on an open d shell can be several times too narrow.", "r²SCAN+rVV10 can choose the wrong magnetic order, or give one to a crystal that really has none."], "caution": "Some of these results are doubtful; see the notes after them.", "structure": {"cell": {"a": 8.482, "b": 8.332, "c": 10.904, "alpha": 94.91, "beta": 68.8, "gamma": 83.28}, "sites": [["N", "2i", 0.1325, 0.0924, 0.0969], ["N", "2i", 0.3209, 0.7529, 0.8654], ["H", "2i", -0.0177, 0.6177, 0.6196], ["H", "2i", -0.0179, 0.3997, 0.1481], ["H", "2i", 0.1061, 0.6304, 0.0428], ["H", "2i", 0.1987, 0.3715, 0.5061], ["H", "2i", 0.2505, 0.0843, 0.2293], ["H", "2i", 0.2749, 0.2762, 0.6895], ["H", "2i", 0.2371, 0.6896, 0.6604], ["H", "2i", 0.3105, 0.4673, 0.2082], ["H", "2i", 0.3544, 0.963, 0.3335], ["H", "2i", 0.3054, 0.9555, 0.8038], ["H", "2i", 0.3599, 0.3098, 0.2943], ["H", "2i", 0.3896, 0.5123, 0.3335], ["H", "2i", 0.4197, 0.8625, 0.5148], ["H", "2i", 0.4171, 0.6876, 0.1671], ["H", "2i", 0.4594, 0.0847, 0.9391], ["Cu", "1a", 0, 0, 0], ["C", "2i", 0.023, 0.7489, 0.4524], ["C", "2i", 0.0667, 0.14, 0.7557], ["C", "2i", 0.0649, 0.6926, 0.5568], ["C", "2i", 0.0779, 0.9084, 0.2641], ["C", "2i", 0.1223, 0.2941, 0.5703], ["C", "2i", 0.1144, 0.3821, 0.0794], ["C", "2i", 0.126, 0.8501, 0.3688], ["C", "2i", 0.165, 0.2426, 0.6707], ["C", "2i", 0.1606, 0.0309, 0.1941], ["C", "2i", 0.1836, 0.511, 0.0194], ["C", "2i", 0.2062, 0.7317, 0.5792], ["C", "2i", 0.2123, 0.227, 0.0486], ["C", "2i", 0.2701, 0.8881, 0.3946], ["C", "2i", 0.3088, 0.8304, 0.497], ["C", "2i", 0.3512, 0.4877, 0.9247], ["C", "2i", 0.383, 0.2049, 0.9628], ["C", "2i", 0.399, 0.4191, 0.2528], ["C", "2i", 0.4215, 0.6169, 0.8472], ["C", "2i", 0.4509, 0.3338, 0.9014], ["O", "2i", 0.1202, 0.094, 0.847], ["O", "2i", 0.3997, 0.8645, 0.7846]], "relaxed_in": "r²SCAN+rVV10", "before_relaxation": {"source": "a measured one from the Crystallography Open Database", "space_group": "P-1", "cell": {"a": 8.388, "b": 8.502, "c": 11.365, "alpha": 89.96, "beta": 69.69, "gamma": 80.27}, "sites": [["N", "2i", 0.1372, 0.0887, 0.0868], ["N", "2i", 0.3262, 0.7525, 0.8677], ["H", "2i", 0.013, 0.6382, 0.6081], ["H", "2i", 0.0178, 0.3935, 0.1314], ["H", "2i", 0.1358, 0.6079, 0.0365], ["H", "2i", 0.1721, 0.3564, 0.5205], ["H", "2i", 0.2365, 0.0775, 0.2148], ["H", "2i", 0.2402, 0.2824, 0.6907], ["H", "2i", 0.241, 0.7094, 0.6423], ["H", "2i", 0.3148, 0.4587, 0.2231], ["H", "2i", 0.3375, 0.9679, 0.3412], ["H", "2i", 0.3442, 0.9536, 0.806], ["H", "2i", 0.3736, 0.3174, 0.2961], ["H", "2i", 0.4002, 0.4906, 0.3215], ["H", "2i", 0.4083, 0.8718, 0.5073], ["H", "2i", 0.4377, 0.6876, 0.1667], ["H", "2i", 0.4483, 0.0998, 0.9331], ["Cu", "1a", 0, 0, 0], ["C", "2i", 0.034, 0.7552, 0.4496], ["C", "2i", 0.0549, 0.1408, 0.7615], ["C", "2i", 0.0784, 0.7034, 0.5528], ["C", "2i", 0.0811, 0.9123, 0.2608], ["C", "2i", 0.1066, 0.2914, 0.5758], ["C", "2i", 0.1276, 0.3761, 0.07], ["C", "2i", 0.1304, 0.8574, 0.3659], ["C", "2i", 0.1496, 0.2459, 0.6764], ["C", "2i", 0.1602, 0.0334, 0.1875], ["C", "2i", 0.1977, 0.5046, 0.0116], ["C", "2i", 0.2135, 0.746, 0.5734], ["C", "2i", 0.2192, 0.2244, 0.0376], ["C", "2i", 0.2719, 0.9001, 0.3932], ["C", "2i", 0.3136, 0.8444, 0.4928], ["C", "2i", 0.358, 0.4815, 0.917], ["C", "2i", 0.3821, 0.202, 0.9519], ["C", "2i", 0.4002, 0.4153, 0.2586], ["C", "2i", 0.4272, 0.6166, 0.8418], ["C", "2i", 0.4505, 0.3302, 0.892], ["O", "2i", 0.1112, 0.0985, 0.8525], ["O", "2i", 0.407, 0.8655, 0.7875]]}}, "values": {"formation_energy_eV_per_atom": -0.053, "energy_above_hull_meV_per_atom": 234, "cohesive_energy_eV_per_atom": 5.22, "band_gap_eV": 1.53, "gap_is_direct": false, "least_direct_gap_eV": 1.76, "density_g_per_cm3": 1.58, "volume_Å3_per_atom": 9.18, "magnetic_order": "ferromagnetic", "kind_of_order_is_decided_in_this_method": false, "net_moment_μB_per_formula_unit": 1.0, "covalent_groups_of_non_metals_per_formula_unit": {"C19H15N2O2": 2}, "dimensions_of_bonding": 0, "is_polar": false, "nearest_neighbours_Å": {"H–O": 0.98, "H–C": 1.08, "N–C": 1.29, "C–O": 1.3, "C–C": 1.36, "Cu–O": 1.9}, "neighbours": {"N1": "2 C at 1.30 and 1.42 Å (119° apart) and 1 Cu at 1.97 Å", "N2": "1 C at 1.29 Å and 1 O at 1.40 Å (C–N–O 113°)", "H1, H2, H3, H4, H5, H6, H7, H8, H9, H11, H12, H13, H14 and H15": "1 C at 1.08 to 1.10 Å", "H10": "1 O at 0.98 Å, facing 1 O at 1.72 Å (O–H···O 171°)", "Cu": "2 O at 1.90 Å and 2 N at 1.97 Å [CuO₂N₂ square]", "C1, C4, C7 and C15": "3 C at 1.40 to 1.47 Å", "C2": "1 O at 1.30 Å and 2 C at 1.42 Å", "C3, C5, C6, C8, C10, C11, C13, C14, C16 and C19": "1 H at 1.08 to 1.09 Å and 2 C at 1.36 to 1.42 Å (C–C–C 119 to 122°)", "C9": "1 H at 1.09 Å, 1 N at 1.30 Å and 1 C at 1.43 Å (N–C–C 126°)", "C12 and C18": "2 C at 1.39 to 1.49 Å and 1 N at 1.29 to 1.42 Å", "C17": "3 H (1 at 1.08, 1 at 1.09 and 1 at 1.10 Å) and 1 C at 1.49 Å", "O1": "1 C at 1.30 Å and 1 Cu at 1.90 Å (C–O–Cu 128°)", "O2": "1 H at 0.98 Å and 1 N at 1.40 Å"}, "lowest_mixture_of_other_formulas": [{"formula": "C", "share_of_atoms": 0.461}, {"formula": "NH3·H2O", "space_group": "Pbca", "share_of_atoms": 0.364, "formation_energy_eV_per_atom": -0.675}, {"formula": "CH4", "space_group": "I-43m", "share_of_atoms": 0.162, "formation_energy_eV_per_atom": -0.258, "structure_is_from": "the Materials Project"}, {"formula": "Cu", "share_of_atoms": 0.013}], "energy_above_that_mixture_meV_per_atom": 234}, "measured": ["Measured at 295 K: a = 8.388 Å, b = 8.502 Å, c = 11.365 Å, α = 89.96°, β = 69.69° and γ = 80.27° (Li et al., Zeitschrift für Kristallographie - New Crystal Structures, 2017; COD 8106710). The relaxed volume is 5.5% smaller. In the measured cell, the relaxed fractional coordinates put every atom but H within 0.16 Å of its measured place, and every H within 0.34 Å. A measured place of H is often rough, above all where it was found with X-rays, which hardly see H and put it too near the atom that it is bonded to. One C atom's 2 nearest C in the measured crystal lie at a mean of 1.36 Å, and in the relaxed one the same atoms lie at a mean of 1.39 Å. Either the calculation or the measurement may be at fault, since published coordinates are often much less sure than the cell."], "notes_on_the_results": {"notes": ["DFT reaches this structure both by itself and after a learned potential has taken the relaxation's first steps. No distortion of lower symmetry was looked for, except any that an order of spins or orbitals brings, so the crystal may be unstable against one.", "Its volume ends 5% smaller than in the measured structure from which it began. The calculation leaves out thermal and zero-point expansion.", "The strongest bonds, judged by their lengths, form separate CuC₃₈O₄N₄H₃₀ groups, and the shortest contact between those is H–O at 1.72 Å. Between atoms other than H it is O–O at 2.70 Å.", "The magnetic order is undecided, since the lowest states are too close to rank with confidence. The spins lie 8.3 Å or more apart and hardly couple, so they would be paramagnetic at all but the lowest temperatures.", "The band gap runs from the top of the valence bands at the zone-boundary point k = (0, 0.5, 0) in the majority spin to the bottom of the conduction bands at the zone-boundary point k = (0, 0, 0.5) in the other. The least direct gap within one spin lies at the zone-boundary point k = (0, 0.5, −0.5). Here k is in the reciprocal axes of the conventional cell."]}, "run_times": {"relaxation_and_ground_state": ["The learned potential PET-MAD, first guess at the structure, which DFT may not use (77 atoms): 73 s on 4 vCPUs (AMD EPYC).", "r²SCAN+rVV10 single point, 23 runs: from 8 s (77 atoms, 12 k-points, light settings) to 72 s (77 atoms, 60 k-points, spin-polarised, light settings) on 16 vCPUs, summing to 9.5 min.", "r²SCAN+rVV10 relaxation, 9 runs (spin-polarised): from 11 s (77 atoms, 12 k-points, 2 steps) to 3.5 min (154 atoms, 8 k-points, 16 steps) on 16 vCPUs, summing to 14 min.", "r²SCAN+rVV10 single point with band energies, 2 runs (77 atoms, 72 k-points, spin-polarised): 1.9 min (bands at 70 k-points) and 2.6 min (bands at 45 k-points) on 16 vCPUs (Intel Xeon).", "Together these used 7.5 vCPU-hours."]}}